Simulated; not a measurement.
{"material": "amorphous SiO₂/largely crystalline HfO₂ with an oxide layer of 75% Al and 25% Te", "family": "dipole layers between amorphous silica and largely crystalline hafnia", "design": {"dopant": "Al", "codopant": "Te", "share": 25}, "added_cations_1e14_per_cm2": {"Al": 5.44, "Te": 1.81}, "method": "Learned potentials made this structure. NEP89 quenched the two films, and PET-MAD relaxed them, and then, with every mass set to 25 u, melted the middle of the stack at 5000 K, held it at 3200 K for 4.5 ps, cooled it to 1400 K in 9 ps and then to 100 K, and relaxed it. r²SCAN at 500 eV (PAW, Γ point, dipole correction) then relaxed it for up to 12 steps, towards 0.12 eV/Å. Atoms tagged 0 stayed where the potentials put them, and those tagged 2 moved as one body. The undoped stacks' and crystalline oxides' values were calculated beforehand in the DFT code, with the same PAW files. A threshold shift is the vacuum step of a blank, which is the same stack with a layer of HfO₂, less this stack's.", "check_against_measurements": "This method missed its check: for six elements, differences between mean shifts were 0.32 V off, where 0.25 was allowed and predicting no change gives 0.44. That supports a large change's direction, and not its size. The other quantities are unchecked. Measured with Al alone, in other stacks: +40 mV for each 10¹⁴/cm² (Suarez-Segovia et al., IEEE Electron Device Letters), and +0.12 V for 0.56 nm of its oxide (Zheng et al., IEEE Transactions on Electron Devices, 2022). No measured shift was compared for Te.", "limits": "There is no silicon channel, gate metal or fixed charge, and the layer was put at the interface by hand. The potentials have no explicit long-range electrostatics. PET-MAD's energies favour large dipoles more than r²SCAN's do, so it probably exaggerates differences between layers. The slab's free faces can set its gap. The melt's height is fixed by an assumed volume for each oxide, which the added thickness mostly repeats.", "note": "This is one small glass. Its step scatters from glass to glass by 0.6 to 1.2 V, depending on the layer, so only the mean of many is a prediction. A state's shares are as the DFT code divides it among the atoms, and another division would give other shares.", "zero_of_the_shifts": "The blank only adds HfO₂ to HfO₂, which should shift nothing, yet its vacuum step lies 0.26 ± 0.05 V from that of the stack with no layer, for an unknown cause. So the zero of these shifts is unsure by about that much, and those from the blank were mostly more negative than the measured ones. This layer's mean shift is negative from the blank and positive from the stack with no layer, so the calculation doesn't show which way it moves a threshold.", "threshold_shift_of_all_cells_V": {"mean": -0.056, "standard_error": 0.079, "cells": 127, "mean_from_the_stack_with_no_layer": 0.21}, "r2SCAN": {"vacuum_step_hafnia_less_silica_eV": -1.208, "slab_gap_eV": 3.693, "highest_filled_state_shares": {"O": 0.96, "Si": 0.0, "Hf": 0.04, "Al": 0.0, "Te": 0.0}, "lowest_empty_state_shares": {"O": 0.49, "Si": 0.0, "Hf": 0.09, "Al": 0.02, "Te": 0.4}, "threshold_shift_V": -0.415, "largest_force_left_eV_per_angstrom": 0.035, "dopants": {"Al": {"effective_coordination_number": 4.31, "oxygen_bond_angstrom": 1.806, "share_of_its_oxygens_on_Si": 0.45, "share_of_its_oxygens_on_Hf": 0.59}, "Te": {"effective_coordination_number": 2.95, "oxygen_bond_angstrom": 1.9, "share_of_its_oxygens_on_Si": 0.0, "share_of_its_oxygens_on_Hf": 0.83}}, "Si_O_Si_bridges": 40, "oxygens_on_one_Si": 16, "O_O_bonds": 0}, "structure_from_the_learned_potentials": {"cell_angstrom": [10.5, 10.5, 29.0], "elements": "O Si O Si O O O Si Si Si Si O O O O O O O Si O O O O O O O O Si Si O O O Si Si Si Si O O O O O Si O Si Si O O Si O O O Si Si Si O O Si O O O O O O O O O O Si Si O O Si O O O O Hf O Hf O Hf O O O O O O O Hf O O O O Hf O Hf Hf Hf Hf Hf O O O O O O O O Hf Hf O O O O O O O O Hf Hf O O Hf O Hf O O Hf O Hf O Hf O O Hf O Hf O Hf Hf O Hf O O O O Al Te O O Al Al O Al O O O O Te O O Al O O Al", "tags": "111000110111011110001100110111010010110011110001111000000001000001000001122112111111121221121221221122221211112111222112122222222112112122121122111111111111111111111", "positions_angstrom": [[8.574, 7.082, 11.995], [1.779, 0.539, 14.502], [6.295, 2.814, 9.658], [8.991, 2.382, 6.462], [5.299, 9.043, 7.361], [9.316, 6.219, 5.376], [5.276, 0.39, 15.654], [2.189, 0.378, 16.835], [4.609, 7.704, 7.944], [3.658, 7.044, 13.201], [5.854, 4.313, 10.164], [2.331, 9.622, 10.25], [9.418, 9.768, 7.723], [4.189, 4.149, 17.516], [7.003, 5.39, 9.814], [4.727, 9.625, 11.569], [7.982, 1.572, 14.655], [3.86, 3.095, 8.249], [1.38, 1.75, 6.821], [6.755, 5.609, 5.368], [0.369, 1.018, 14.006], [4.426, 7.905, 9.529], [10.026, 8.776, 5.375], [5.055, 3.831, 6.109], [0.242, 5.53, 12.293], [8.585, 1.451, 10.099], [8.08, 2.36, 7.816], [3.67, 8.739, 10.717], [1.927, 3.115, 11.076], [2.762, 3.529, 12.389], [10.437, 7.407, 7.573], [5.602, 4.168, 11.81], [5.292, 5.45, 6.042], [2.692, 6.386, 6.393], [2.538, 0.628, 9.528], [8.342, 5.941, 9.001], [5.053, 6.171, 13.304], [9.517, 5.518, 10.009], [0.071, 2.704, 6.734], [8.96, 0.892, 5.757], [2.024, 4.225, 9.893], [9.776, 1.672, 11.172], [2.38, 6.295, 13.828], [10.248, 9.32, 11.539], [9.948, 10.167, 6.225], [8.339, 5.241, 7.561], [8.464, 3.611, 5.543], [7.357, 1.703, 9.078], [8.256, 4.598, 12.32], [0.219, 0.349, 11.187], [4.475, 4.988, 9.621], [4.161, 2.634, 6.727], [5.199, 0.071, 7.876], [8.218, 5.172, 5.942], [0.951, 0.298, 6.222], [2.693, 2.35, 6.055], [10.4, 7.28, 5.942], [2.547, 5.174, 7.486], [3.906, 0.121, 8.854], [10.162, 8.642, 10.062], [8.208, 7.57, 8.842], [5.4, 6.366, 7.409], [3.919, 6.022, 5.358], [6.625, 0.3, 8.583], [1.715, 1.569, 8.384], [2.701, 1.724, 10.686], [4.995, 1.237, 6.75], [9.597, 8.398, 8.573], [3.162, 4.442, 8.814], [3.12, 7.67, 7.287], [1.366, 6.71, 5.541], [9.312, 5.674, 11.627], [6.849, 3.811, 14.13], [1.682, 9.813, 23.637], [1.682, 6.315, 23.642], [5.214, 1.68, 13.228], [3.483, 4.334, 19.542], [1.68, 2.812, 23.638], [4.841, 10.14, 13.472], [7.743, 5.735, 19.161], [5.3, 10.105, 17.687], [0.153, 6.309, 19.974], [0.104, 2.872, 19.968], [2.85, 6.227, 19.32], [4.097, 8.289, 14.194], [4.087, 4.565, 21.628], [0.318, 2.888, 11.07], [9.336, 4.571, 21.627], [2.832, 8.064, 23.213], [3.309, 10.374, 17.853], [0.872, 8.308, 17.765], [9.34, 8.063, 21.628], [0.872, 0.788, 17.691], [2.829, 1.063, 23.21], [6.607, 1.066, 21.824], [9.514, 4.621, 19.413], [0.246, 9.813, 22.108], [5.497, 6.315, 22.112], [1.472, 7.737, 19.457], [5.691, 7.256, 15.207], [9.333, 1.07, 21.625], [1.362, 4.565, 21.823], [9.373, 9.817, 23.576], [9.371, 2.817, 23.578], [9.224, 9.564, 14.99], [9.374, 6.315, 23.584], [6.355, 6.036, 17.014], [10.226, 4.892, 17.474], [7.096, 7.522, 18.224], [6.472, 4.338, 18.16], [6.611, 4.566, 21.822], [10.091, 6.807, 14.751], [8.122, 3.214, 18.9], [2.897, 0.122, 13.474], [4.083, 1.064, 21.628], [6.934, 6.314, 23.641], [4.124, 9.816, 23.586], [4.381, 3.643, 14.711], [8.403, 8.141, 13.698], [8.078, 1.065, 23.21], [5.905, 8.807, 19.15], [4.124, 6.312, 23.581], [8.083, 8.064, 23.212], [1.366, 8.064, 21.822], [2.829, 4.562, 23.212], [6.93, 2.817, 23.639], [6.614, 8.063, 21.824], [5.493, 2.816, 22.112], [6.932, 9.813, 23.638], [9.948, 9.548, 16.892], [8.764, 8.057, 17.451], [5.494, 9.814, 22.113], [8.793, 0.453, 17.63], [6.194, 1.035, 18.554], [0.244, 2.815, 22.109], [6.134, 8.55, 16.639], [8.081, 4.565, 23.211], [1.358, 1.064, 21.821], [1.247, 1.265, 19.592], [0.246, 6.316, 22.112], [5.39, 3.819, 19.706], [6.141, 2.124, 15.102], [4.088, 8.07, 21.631], [4.12, 2.814, 23.58], [6.563, 8.864, 13.918], [0.481, 8.374, 12.636], [0.79, 6.771, 13.336], [3.234, 4.627, 15.9], [2.704, 2.539, 19.454], [9.641, 3.978, 14.808], [9.187, 0.522, 13.844], [4.391, 3.221, 12.875], [2.491, 1.521, 15.699], [6.626, 5.204, 13.061], [8.992, 1.93, 12.562], [3.197, 7.543, 11.736], [6.856, 2.868, 16.838], [4.02, 6.289, 15.911], [9.222, 5.44, 15.901], [1.506, 9.85, 15.711], [7.347, 6.416, 14.324], [7.709, 1.705, 18.05], [0.985, 9.778, 20.056], [8.886, 9.76, 12.439], [8.479, 3.244, 13.641]]}, "structure_after_r2SCAN": {"cell_angstrom": [10.5, 10.5, 29.0], "elements": "O Si O Si O O O Si Si Si Si O O O O O O O Si O O O O O O O O Si Si O O O Si Si Si Si O O O O O Si O Si Si O O Si O O O Si Si Si O O Si O O O O O O O O O O Si Si O O Si O O O O Hf O Hf O Hf O O O O O O O Hf O O O O Hf O Hf Hf Hf Hf Hf O O O O O O O O Hf Hf O O O O O O O O Hf Hf O O Hf O Hf O O Hf O Hf O Hf O O Hf O Hf O Hf Hf O Hf O O O O Al Te O O Al Al O Al O O O O Te O O Al O O Al", "tags": "111000110111011110001100110111010010110011110001111000000001000001000001122112111111121221121221221122221211112111222112122222222112112122121122111111111111111111111", "positions_angstrom": [[8.532, 7.113, 11.985], [1.68, 0.549, 14.499], [6.282, 2.815, 9.643], [8.991, 2.382, 6.462], [5.299, 9.043, 7.361], [9.316, 6.219, 5.376], [5.171, 0.402, 15.589], [2.048, 0.413, 16.832], [4.609, 7.704, 7.944], [3.552, 7.051, 13.146], [5.843, 4.313, 10.147], [2.285, 9.628, 10.199], [9.418, 9.768, 7.723], [3.877, 4.229, 17.508], [6.993, 5.392, 9.802], [4.643, 9.646, 11.544], [7.891, 1.629, 14.649], [3.86, 3.095, 8.249], [1.38, 1.75, 6.821], [6.755, 5.609, 5.368], [0.273, 1.05, 14.01], [4.413, 7.906, 9.525], [10.026, 8.776, 5.375], [5.055, 3.831, 6.109], [0.161, 5.542, 12.339], [8.562, 1.451, 10.104], [8.08, 2.36, 7.816], [3.616, 8.745, 10.681], [1.893, 3.118, 11.062], [2.703, 3.552, 12.381], [10.437, 7.407, 7.573], [5.556, 4.166, 11.784], [5.292, 5.45, 6.042], [2.692, 6.386, 6.393], [2.536, 0.637, 9.516], [8.342, 5.941, 9.001], [4.942, 6.163, 13.25], [9.502, 5.519, 10.025], [0.071, 2.704, 6.734], [8.96, 0.892, 5.757], [2.009, 4.219, 9.876], [9.738, 1.687, 11.184], [2.28, 6.313, 13.798], [10.193, 9.338, 11.547], [9.948, 10.167, 6.225], [8.339, 5.241, 7.561], [8.464, 3.611, 5.543], [7.348, 1.704, 9.072], [8.182, 4.623, 12.314], [0.177, 0.364, 11.215], [4.469, 5.0, 9.607], [4.161, 2.634, 6.727], [5.199, 0.071, 7.876], [8.218, 5.172, 5.942], [0.951, 0.298, 6.222], [2.693, 2.35, 6.055], [10.4, 7.28, 5.942], [2.547, 5.174, 7.486], [3.906, 0.121, 8.854], [10.14, 8.66, 10.068], [8.208, 7.57, 8.842], [5.4, 6.366, 7.409], [3.919, 6.022, 5.358], [6.625, 0.3, 8.583], [1.715, 1.569, 8.384], [2.68, 1.73, 10.683], [4.995, 1.237, 6.75], [9.597, 8.398, 8.573], [3.162, 4.442, 8.814], [3.12, 7.67, 7.287], [1.366, 6.71, 5.541], [9.252, 5.691, 11.637], [6.743, 3.839, 14.112], [1.252, 10.024, 23.631], [1.253, 6.527, 23.635], [5.121, 1.703, 13.199], [3.12, 4.447, 19.534], [1.25, 3.024, 23.631], [4.741, 10.155, 13.449], [7.362, 5.811, 19.197], [5.125, 10.1, 17.604], [-0.223, 6.509, 19.965], [-0.316, 3.078, 19.962], [2.511, 6.348, 19.359], [3.993, 8.293, 14.136], [3.657, 4.777, 21.621], [0.287, 2.894, 11.061], [8.907, 4.782, 21.62], [2.403, 8.275, 23.206], [3.166, 10.365, 17.815], [0.673, 8.435, 17.781], [8.91, 8.274, 21.622], [0.745, 0.882, 17.654], [2.399, 1.275, 23.204], [6.178, 1.277, 21.818], [9.156, 4.8, 19.434], [-0.183, 10.025, 22.102], [5.068, 6.526, 22.106], [1.168, 7.888, 19.507], [5.559, 7.234, 15.168], [8.904, 1.281, 21.619], [0.932, 4.777, 21.817], [8.943, 10.029, 23.57], [8.941, 3.029, 23.571], [9.068, 9.619, 15.003], [8.945, 6.526, 23.577], [6.205, 6.024, 16.931], [9.965, 5.015, 17.495], [6.868, 7.554, 18.174], [6.13, 4.378, 18.174], [6.182, 4.778, 21.815], [9.97, 6.845, 14.774], [7.792, 3.338, 18.895], [2.792, 0.124, 13.467], [3.653, 1.276, 21.621], [6.504, 6.526, 23.634], [3.694, 10.027, 23.579], [4.265, 3.669, 14.705], [8.29, 8.187, 13.681], [7.649, 1.277, 23.203], [5.583, 8.738, 19.049], [3.694, 6.524, 23.574], [7.653, 8.276, 23.205], [0.937, 8.276, 21.815], [2.4, 4.774, 23.205], [6.501, 3.028, 23.632], [6.184, 8.275, 21.817], [5.064, 3.028, 22.105], [6.503, 10.025, 23.632], [9.763, 9.666, 16.926], [8.55, 8.22, 17.523], [5.065, 10.025, 22.106], [8.711, 0.655, 17.689], [6.053, 0.96, 18.543], [-0.186, 3.027, 22.102], [5.994, 8.563, 16.548], [7.651, 4.777, 23.205], [0.928, 1.276, 21.814], [0.772, 1.443, 19.564], [-0.184, 6.527, 22.105], [5.014, 3.875, 19.736], [6.026, 2.145, 15.074], [3.659, 8.282, 21.624], [3.691, 3.026, 23.574], [6.456, 8.898, 13.86], [0.422, 8.405, 12.651], [0.678, 6.807, 13.369], [3.053, 4.655, 15.813], [2.274, 2.688, 19.498], [9.512, 4.027, 14.836], [9.098, 0.562, 13.845], [4.33, 3.254, 12.861], [2.392, 1.539, 15.685], [6.542, 5.223, 13.027], [8.933, 1.969, 12.56], [3.113, 7.547, 11.68], [6.541, 2.89, 16.862], [3.872, 6.29, 15.853], [9.04, 5.492, 15.885], [1.374, 9.882, 15.707], [7.232, 6.444, 14.268], [7.487, 1.791, 18.075], [0.553, 9.969, 20.04], [8.821, 9.787, 12.432], [8.385, 3.267, 13.646]]}, "run_times": ["melt and quench of 2 cells with the learned potential PET-MAD, 64 runs (165 atoms): 1,908 to 4,987 s each on 4 vCPUs (AMD EPYC, Intel Xeon).", "r²SCAN relaxation, 128 runs (165 atoms): 108 to 736 s each on 16 vCPUs (AMD EPYC, Intel Xeon).", "HSE06 single point, 4 runs (165 atoms): 373 to 729 s each on 16 vCPUs (AMD EPYC, Intel Xeon)."]}